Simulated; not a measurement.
{"formula": "La2In8Ga", "space_group": "P4/mmm", "property": "electric field gradients and quadrupole couplings", "method": {"name": "r²SCAN", "program": "dft", "known_error": "In our tests on 74 crystals, 83 quadrupole couplings of various elements lay typically 10% from the measured ones, and within 25% four times in five, though small ones can be far off."}, "notes": ["The gradients are for atoms at rest. Vzz is the tensor's principal value of largest size. A coupling is the size of eQVzz/h, for the isotope's tabulated quadrupole moment Q (Stone, IAEA, INDC(NDS)-0833, 2021). A site's number counts its element's sites in the structure's order.", "Spin–orbit coupling is left out, which can move the gradients at and beside In. In our tests it moved some heavy elements' by next to nothing, and Bi's in Bi₂Se₃ by over half."], "caution": "Some of these results are doubtful; see the notes after them.", "structure": {"cell": {"a": 4.861, "c": 12.408}, "sites": [["La", "2g", 0, 0, 0.31], ["In", "2e", 0, 0.5, 0.5], ["In", "2h", 0.5, 0.5, 0.3148], ["In", "4i", 0, 0.5, 0.1263], ["Ga", "1a", 0, 0, 0]], "relaxed_in": "r²SCAN", "starting_structure": "a calculated one from the Alexandria database"}, "values": {"sites": {"La": {"Vzz_1e21_V_per_m2": 1.02, "asymmetry": 0.0, "isotope": "139La", "quadrupole_coupling_size_MHz": 5.1, "highest_NQR_line_MHz": 1.09}, "In1": {"Vzz_1e21_V_per_m2": 11.8, "asymmetry": 0.04, "isotope": "115In", "quadrupole_coupling_size_MHz": 221, "highest_NQR_line_MHz": 36.8}, "In2": {"Vzz_1e21_V_per_m2": 11.8, "asymmetry": 0.0, "isotope": "115In", "quadrupole_coupling_size_MHz": 220, "highest_NQR_line_MHz": 36.6}, "In3": {"Vzz_1e21_V_per_m2": 10.3, "asymmetry": 0.22, "isotope": "115In", "quadrupole_coupling_size_MHz": 193, "highest_NQR_line_MHz": 32.0}, "Ga": {"Vzz_1e21_V_per_m2": 0.03}}}, "ground_state": {"method": "r²SCAN", "program": "dft", "energy_above_hull_meV_per_atom": 45, "magnetic_order": "none"}, "notes_on_the_results": {"notes": ["At Ga, a coarser mesh of k-points changes the gradient by 108%.", "By Löwdin's projections, Ga's p orbital along the axis of Vzz holds 0.72 electrons, and the two across it 0.72 each on average. These counts move charge from anions to cations, so they compare only between sites with like neighbours, and to about 0.03 electron. In our tests an imbalance of under 0.2 electron followed the gradient poorly.", "At La, In1, In2 and In3, a coarser mesh of k-points may change the gradient by up to a quarter, or by 0.04 × 10²¹ V/m² where it is small.", "At Ga the asymmetry comes out as 0.00, with Vzz along c, and 69Ga's coupling and highest NQR line as 0.129 and 0.065 MHz. Only Vzz is given as a value, and it shows only that the gradient is near zero, since in a metal so small a one may be mostly the k-mesh's noise."]}, "run_times": {"this_property": ["r²SCAN single point with electric field gradients (11 atoms, 845 k-points): 15 s on 16 vCPUs (AMD EPYC).", "r²SCAN single point with electric field gradients (11 atoms, 294 k-points): 27 s on 4 vCPUs (AMD EPYC).", "r²SCAN single point (11 atoms, 294 k-points): 36 s on 4 vCPUs (AMD EPYC).", "Together these used 8.2 vCPU-minutes."]}}